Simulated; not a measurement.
{"formula": "BaLaAgSe3", "space_group": "Cmcm", "property": "orbital make-up of the electronic states", "method": {"name": "r²SCAN+rVV10, with Löwdin's projections of the states", "program": "our DFT code", "known_error": "In our tests on 61 crystals, our DFT code and VASP agreed within 0.05 eV on a centre and 1 point on a share nine times in ten, but another choice of orbitals often changes a share by 10 to 60% of itself, and typically moves a centre by 0.1 eV, or by 0.3 for an early metal's d and 0.7 for a metal's p."}, "notes": ["Our DFT code projects the states on free atoms' orbitals, made orthogonal by Löwdin's method, and our own script averages over energy, so counts and shares are approximate.", "A shell's centre is the mean energy of the middle 80% of its filled states, over all its element's atoms, and its marks are the means around their 10% and 90% points. Its count includes its share of the bonds, so a formally empty shell has one too.", "Energies are from the valence-band top, and states are counted down to −12 eV, or −17 for Ba 5p, La 5d and Se 4p. A shell may have gaps between its marks, so its centre is a mean and needn't be a level. Weight in a distant band can pull a mark far out, and the centre too.", "The shares of the highest filled and the lowest empty state are means over any states that are degenerate with them. Those within 0.3 eV can differ, since a flatter band nearby can outweigh that state.", "The rest of the states lies in shells that aren't named, such as most elements' outer s, or in no orbital, as between the atoms. Most metals' empty p shells aren't projected on, so their neighbours' counts and shares take in part of that weight.", "The empty d shell of Ba is projected on for the shares, and not for the counts.", "The d shells of Ba and La are wide enough to take in part of the neighbours' states, so their weight in the filled states can be too high.", "The f shell of La is empty in the free atom, so its count is mixed in from other states, and its weight in the filled states depends much on the projection.", "These states are calculated without spin–orbit coupling, which would split Ba 5p and Se 4p.", "The remaining notes are on the crystal's structure and ground state.", "r²SCAN+rVV10 puts Cu's and Ag's filled d levels too high, so such a compound's gap is typically 0.6 to 1.1 eV too narrow, and can close."], "values": {"filled_shells": {"Ag 4d": {"electrons_per_atom": 9.8, "centre_eV": -3.7, "lower_mark_eV": -4.3, "upper_mark_eV": -1.5}, "Ba 5p": {"electrons_per_atom": 6.0, "centre_eV": -12.67, "lower_mark_eV": -13.2, "upper_mark_eV": -11.6}, "La 5d": {"electrons_per_atom": 1.9, "centre_eV": null, "lower_mark_eV": null, "upper_mark_eV": -0.9}, "La 4f": {"electrons_per_atom": 0.2, "centre_eV": -1.05, "lower_mark_eV": -3.8, "upper_mark_eV": -0.3}, "Se 4p": {"electrons_per_atom": 5.0, "centre_eV": -1.83, "lower_mark_eV": -3.9, "upper_mark_eV": -0.5}}, "shares_within_0.3_eV_of_the_valence_band_top_percent": {"Se 4p": 75, "Ag 4d": 13, "La 4f": 5, "La 5d": 3, "Ba 5d": 2, "the rest": 3}, "shares_within_0.3_eV_of_the_conduction_band_bottom_percent": {"La 5d": 51, "Ba 5d": 32, "Se 4p": 6, "La 4f": 2, "Ag 4d": 2, "the rest": 6}, "shares_of_the_highest_filled_state_percent": {"Se 4p": 79, "Ag 4d": 13, "La 4f": 6, "the rest": 2}, "shares_of_the_lowest_empty_state_percent": {"La 5d": 51, "Ba 5d": 34, "Se 4p": 6, "Ag 4d": 3, "the rest": 5}}, "structure": {"cell": {"a": 4.375, "b": 14.167, "c": 11.079}, "sites": [["Ag", "4c", 0, 0.4714, 0.25], ["Ba", "4c", 0, 0.7497, 0.25], ["La", "4a", 0, 0, 0], ["Se", "4c", 0, 0.0813, 0.25], ["Se", "8f", 0, 0.3591, 0.0605]], "relaxed_in": "r²SCAN+rVV10", "starting_structure": "a calculated one from the Alexandria database"}, "ground_state": {"method": "r²SCAN+rVV10", "program": "our DFT code", "energy_above_hull_meV_per_atom": 0, "magnetic_order": "none"}, "notes_on_the_results": {"notes": ["Part of La 5d lies far down, among the s bands, which pull its lower mark down to −10.7 eV, and can pull its centre too, which comes out at −2.88 eV, so neither is given as a value.", "The highest energy at which Ba 5p holds most of the states is −12.50 eV, and the next band begins 0.05 eV above that."]}, "run_times": {"this_property": ["Our DFT code, r²SCAN+rVV10 single point with density of states, 2 runs (12 atoms, 108 k-points, 845-point k-mesh for the density of states): 35 to 38 s each on 16 vCPUs (AMD EPYC).", "Of these, the runs added for the analysis of the shells (methods run: r²SCAN+rVV10) used 9.3 vCPU-minutes.", "Of these, the runs added for the analysis of the band edges (methods run: r²SCAN+rVV10) used 10 vCPU-minutes.", "A calculation may also rest on runs that weren't added for it."]}}